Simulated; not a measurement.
{"formula": "K2RuCl2F4", "space_group": "C2/m", "property": "electric field gradients and quadrupole couplings", "method": {"name": "r²SCAN", "program": "dft", "known_error": "In our tests on 74 crystals, none a known magnet or with a U, 83 quadrupole couplings lay typically 10% from the measured ones, but small ones can be far off, and in four salts with nearly degenerate d orbitals Fe's Mössbauer splittings were mostly 1.6 to 3 times too large."}, "notes": ["The gradients are for atoms at rest. Vzz is the tensor's principal value of largest size. A coupling is the size of eQVzz/h, for the isotope's tabulated quadrupole moment Q (Stone, IAEA, INDC(NDS)-0833, 2021). A site's number counts its element's sites in the structure's order.", "The gradients are those of the magnetic state, whose order, uneven filling of the orbitals or slight distortion can give a site a gradient or an asymmetry that the structure's symmetry forbids. Where it makes a site's atoms differ, the largest is given. An NQR line leaves out the hyperfine field of that order, which would split it.", "The remaining notes are on the crystal's structure and ground state.", "The crystal's structure is within 0.1 Å of space group I4/m.", "r²SCAN can choose the wrong magnetic order, or give one to a crystal that really has none."], "caution": "The crystal's structure or ground state is in some doubt; see the notes after the results.", "values": {"sites": {"K": {"Vzz_1e21_V_per_m2": -2.32, "asymmetry": 0.08, "isotope": "39K", "quadrupole_coupling_size_MHz": 3.38, "highest_NQR_line_MHz": 1.69}, "Ru": {"Vzz_1e21_V_per_m2": 21.2, "asymmetry": 0.34, "isotope": "101Ru", "quadrupole_coupling_size_MHz": 235, "highest_NQR_line_MHz": 69.0}, "Cl": {"Vzz_1e21_V_per_m2": 16.2, "asymmetry": 0.26, "Vzz_axis": "along b (towards a neighbouring Ru)", "isotope": "35Cl", "quadrupole_coupling_size_MHz": 32.0, "highest_NQR_line_MHz": 16.2}, "F1": {"Vzz_1e21_V_per_m2": 13.2, "asymmetry": 0.15}, "F2": {"Vzz_1e21_V_per_m2": 13.1, "asymmetry": 0.12}}}, "structure": {"cell": {"a": 9.46, "b": 8.723, "c": 6.687, "beta": 134.7}, "sites": [["K", "4g", 0, 0.2495, 0], ["Ru", "2c", 0, 0, 0.5], ["Cl", "4h", 0, 0.2691, 0.5], ["F", "4i", 0.0556, 0, 0.2734], ["F", "4i", 0.2818, 0, 0.8251]], "relaxed_in": "r²SCAN", "starting_structure": "a calculated one from the Alexandria database"}, "ground_state": {"method": "r²SCAN", "program": "dft", "energy_above_hull_meV_per_atom": 0, "magnetic_order": "antiferromagnetic", "kind_of_order_is_decided_in_this_method": false}, "notes_on_the_results": {"notes": ["By Löwdin's projections, Cl's p orbital along the axis of Vzz holds 1.63 electrons, and the two across it 1.93 each on average. These counts move charge from anions to cations, so they compare only between sites with like neighbours, and to about 0.03 electron. In our tests such counts followed large changes of a gradient, but not always those of about 10%.", "The remaining notes are on the crystal's structure and ground state.", "The crystal's relaxation began in space group I4/mmm with 9 atoms in the primitive cell, and didn't keep that symmetry.", "The magnetic order is undecided, since the lowest states are too close to rank with confidence.", "The gap depends on the order: in r²SCAN and on the same k-points, another state, with a net moment of 2.0 μB per formula unit, has a gap that is 0.06 eV narrower.", "Without a U, the gap in r²SCAN of a compound with moments on an open d shell can be several times too narrow.", "The ground state leaves out spin–orbit coupling, which is strong on Ru, and can change or remove the moments, and with them the order and any gap."]}, "run_times": {"this_property": ["r²SCAN single point with electric field gradients (36 atoms, 60 k-points, spin-polarised): 2.6 min on 16 vCPUs (Intel Xeon).", "r²SCAN single point (36 atoms, 60 k-points, spin-polarised): 4.4 min on 16 vCPUs (Intel Xeon).", "Together these used 1.9 vCPU-hours."]}}